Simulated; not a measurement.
{"material": "ZrO2 with La on 6.25% of the cation sites and Ta on 6.25% of the cation sites, as a (001) film at -2% biaxial strain", "series": ["Fluorite oxides with 2 La on cation sites and 2 Ta on cation sites, in a cell of 32 formula units, as a (001) film at -2% strain: the host changes", "ZrO2 with 2 X on cation sites and 2 Ta on cation sites, in a cell of 32 formula units, as a (001) film at -2% strain: the element X changes", "ZrO2 with 2 La on cation sites and 2 Ta on cation sites, in a cell of 32 formula units, as a (001) film: the strain changes"], "method": "Plane-wave PAW DFT in our DFT code, with static nuclei, in a neutral periodic cell of 32 formula units, Zr28La2Ta2O64. Structures were searched with the learned potential PET-MAD, which also proposed the steps, and relaxed on r²SCAN+rVV10's forces at the k-point (¼, ¼, ¼). Values in r²SCAN, PBEsol and LDA are each relaxed again in that functional, on its own lattice, and HSE06's are single points on the r²SCAN+rVV10 structures. Energies, gaps and charges are taken on four k-points that include Γ, after a search for lower electronic states, which also tries spin in the main method, and in the others if the gap is narrow. A gap is between the last filled and the first empty level there, a defect's included. The smooth cutoff is centred at 570 eV, or 510 eV in HSE06. The film is a bulk cell with no surfaces, whose plane is held at this strain from the same composition's stress-free polar phase (positive is tensile). It can stretch and shear out of that plane. The polar phase's long axis is a, its polar and spacer layers alternate along b, and its polar axis is c. Space groups are those of the pure oxides. Each phase was tested for a plateau by relaxing its atoms further, towards 0.001 eV/Å, and then its cell if they moved, and any fall of over 0.5 meV per formula unit was kept. The cations are in one fixed quasi-random arrangement. Coordinations are Hoppe's effective ones, with their weighted bond lengths. The search for the tetragonal phase leans against forms in which Hf and Zr lose their eighth bond, and of two searches for a sevenfold phase, one that keeps it whole is preferred to one that half collapses. Each rival phase is clamped to the same plane, in the lowest of the orientations that fit it best. The polar phase has the film's named orientation, and is listed again in its own lowest one, which is the fair match for its rivals. Lattices are in the first one's axes. The orientations that are tried follow the pure phase's shape and symmetry, so with dopants or vacancies an untried one can lie lower. The other methods keep the main one's orientations, which needn't be their lowest, as the functionals differ in how far they favour a denser one. A phase that wasn't found may last in an orientation that fits less well. Two cells' levels are lined up by the mean electrostatic potential at their O atoms. There is no vibrational, surface or interface energy.", "known_errors": ["The checks against measurements give mean differences, for r²SCAN+rVV10 unless another method is named. Our marks were set beforehand. A value's is in brackets, and changes between compositions or stresses have to be within 50% of their size, with 80% going the right way.", "The polar phase's lattice constants, against measured ones of HfO2 with Ce, Y or Zr and of ZrO2: 0.6% off on 16 values (mark 1%). This met our marks.", "The HSE06 gap, against a film of Hf0.5Zr0.5O2: 6% too high on 1 value (mark 10%). This met our marks.", "The tetragonal phase's energy over the monoclinic's at 0 K, against the heats of that change in hot HfO2 and ZrO2: 28% too high on 2 values (mark 30%); the change is 98% off. This missed our marks.", "Whether the dopants with which one lab found a high remanent polarisation (Y, La, Sr, Ba, Nd, Sm and Er) favour polar over monoclinic HfO2, at 6.25%, more than those with a low one (Al, Ga, In, Mg, Co and Ni): 42 of 42 pairs go the right way. This met our marks. The order within either group wasn't tested.", "Which way HfO2's phases move with more Y, Sr, Ba, Mg or Ce, against experiment: 5 of 6 go the right way. This met our marks. The wrong one is Mg's.", "Other dopants weren't checked, nor the effects of vacancies or strain.", "VASP's r²SCAN+rVV10 differs by 6% on 23 energies (of 36 meV per formula unit on average).", "In undoped crystals, on 33 energies (of 47 meV per formula unit on average), the differences from the RPA are 6% for r²SCAN+rVV10, 33% for r²SCAN, 13% for PBEsol, 35% for LDA and 50% for HSE06.", "A doped cell's stress-free phases are searched twice, the second time harder. So a lower form may remain.", "Another quasi-random arrangement of the dopants changed 84 energies between phases by 24% on average, and 28 meV per formula unit at most."], "energy_over_the_polar_phase_meV_per_formula_unit": {"monoclinic (P2₁/c)": {"r²SCAN+rVV10": -6.4, "r²SCAN": -23.2, "PBEsol": -22.3, "LDA": -6.4, "HSE06": -27.8, "methods_agree_on_the_sign": "yes"}, "antipolar orthorhombic (Pbca)": {"r²SCAN+rVV10": -42.4, "r²SCAN": -36.0, "PBEsol": -38.1, "LDA": -42.7, "HSE06": -32.5, "methods_agree_on_the_sign": "yes"}, "tetragonal (P4₂/nmc)": {"r²SCAN+rVV10": -7.0, "r²SCAN": -2.5, "PBEsol": -7.1, "LDA": -23.7, "HSE06": -1.0, "methods_agree_on_the_sign": "too close to tell"}, "best-oriented polar": {"r²SCAN+rVV10": -22.2, "r²SCAN": -20.4, "PBEsol": -21.2, "LDA": -23.2, "HSE06": -20.2, "methods_agree_on_the_sign": "yes"}}, "lowest_of_these": {"r²SCAN+rVV10": "antipolar", "r²SCAN": "antipolar", "PBEsol": "antipolar", "LDA": "antipolar", "HSE06": "antipolar"}, "changes": {"from": "ZrO2 with La on 6.25% of the cation sites and Ta on 6.25% of the cation sites, as a (001) film at 0% biaxial strain", "the monoclinic (P2₁/c) phase's energy over that of the polar phase in the film's named orientation, in meV per formula unit": {"r²SCAN+rVV10": 6.1, "r²SCAN": 2.1, "PBEsol": 7.0, "LDA": 10.1, "HSE06": 6.8, "methods_agree_on_the_sign": "yes"}, "the antipolar orthorhombic (Pbca) phase's energy over that of the polar phase in the film's named orientation, in meV per formula unit": {"r²SCAN+rVV10": -29.4, "r²SCAN": -28.0, "PBEsol": -27.9, "LDA": -29.8, "HSE06": -27.3, "methods_agree_on_the_sign": "yes"}, "the tetragonal (P4₂/nmc) phase's energy over that of the polar phase in the film's named orientation, in meV per formula unit": {"r²SCAN+rVV10": -18.4, "r²SCAN": -14.0, "PBEsol": -20.3, "LDA": -28.6, "HSE06": -14.8, "methods_agree_on_the_sign": "yes"}, "the best-oriented polar phase's energy over that of the polar phase in the film's named orientation, in meV per formula unit": {"r²SCAN+rVV10": -22.2, "r²SCAN": -20.4, "PBEsol": -21.2, "LDA": -23.2, "HSE06": -20.2, "methods_agree_on_the_sign": "yes"}, "the polar phase's gap, in eV": {"r²SCAN+rVV10": -0.01, "r²SCAN": -0.03, "PBEsol": -0.03, "LDA": -0.02, "HSE06": -0.01, "methods_agree_on_the_sign": "too close to tell"}, "the polar phase's last filled and first empty levels, in eV": {"HSE06": [0.05, 0.04]}}, "phases": {"polar orthorhombic (Pca2₁)": {"search": "PET-MAD relaxed 17 starts, of which 17 kept this phase, and r²SCAN+rVV10 refined 1.", "r²SCAN+rVV10": {"a_b_c_A": [5.185, 4.995, 5.189], "angles_deg": [89.4, 89.7, 90.0], "volume_per_cation_site_A3": 33.59, "by_element": {"La": {"coordination": 6.8, "bond_A": 2.356, "bader_charge_e": 2.14}, "Zr": {"coordination": 6.7, "bond_A": 2.133, "bader_charge_e": 2.68}, "Ta": {"coordination": 6.6, "bond_A": 2.036, "bader_charge_e": 3.03}, "O": {"coordination": 3.3, "bond_A": 2.129, "bader_charge_e": -1.34}}, "mean_anion_shifts_from_fluorite_A": {"tetragonal_along_a": 0.339, "polar_along_c": 0.294, "antipolar_along_c": 0.288}, "mean_stress_in_the_plane_GPa": -9.1, "rms_shift_from_the_pure_phase_A": 0.12}, "r²SCAN": {"a_b_c_A": [5.202, 5.005, 5.201], "angles_deg": [89.4, 89.7, 90.0]}, "PBEsol": {"a_b_c_A": [5.171, 4.984, 5.18], "angles_deg": [89.4, 89.7, 90.0]}, "LDA": {"a_b_c_A": [5.125, 4.951, 5.144], "angles_deg": [89.3, 89.7, 90.0]}, "gap_eV": {"r²SCAN+rVV10": 4.09, "r²SCAN": 4.09, "PBEsol": 3.57, "LDA": 3.57, "HSE06": 5.21}}, "monoclinic (P2₁/c)": {"search": "PET-MAD relaxed 20 starts, of which 20 kept this phase, and r²SCAN+rVV10 refined 4.", "r²SCAN+rVV10": {"a_b_c_A": [5.185, 4.995, 5.371], "angles_deg": [97.4, 89.9, 90.0], "volume_per_cation_site_A3": 34.49, "by_element": {"La": {"coordination": 6.6, "bond_A": 2.334, "bader_charge_e": 2.13}, "Zr": {"coordination": 6.6, "bond_A": 2.126, "bader_charge_e": 2.67}, "Ta": {"coordination": 6.4, "bond_A": 2.029, "bader_charge_e": 3.03}, "O": {"coordination": 3.3, "bond_A": 2.123, "bader_charge_e": -1.33}}, "mean_stress_in_the_plane_GPa": -9.3}, "r²SCAN": {"a_b_c_A": [5.202, 5.005, 5.463], "angles_deg": [97.7, 89.8, 90.0]}, "PBEsol": {"a_b_c_A": [5.171, 4.984, 5.425], "angles_deg": [98.1, 89.8, 90.0]}, "LDA": {"a_b_c_A": [5.125, 4.951, 5.328], "angles_deg": [97.8, 89.9, 90.0]}, "gap_eV": {"r²SCAN+rVV10": 4.01, "r²SCAN": 4.1, "PBEsol": 3.49, "LDA": 3.44, "HSE06": 5.11}, "last_filled_and_first_empty_levels'_shifts_from_the_polar_phase_eV": {"HSE06": [-0.05, -0.15]}}, "antipolar orthorhombic (Pbca)": {"search": "PET-MAD relaxed 19 starts, of which 19 kept this phase, and r²SCAN+rVV10 refined 1.", "r²SCAN+rVV10": {"a_b_c_A": [5.185, 4.995, 5.283], "angles_deg": [89.9, 90.1, 90.0], "volume_per_cation_site_A3": 34.2, "by_element": {"La": {"coordination": 6.9, "bond_A": 2.379, "bader_charge_e": 2.15}, "Zr": {"coordination": 6.7, "bond_A": 2.151, "bader_charge_e": 2.69}, "Ta": {"coordination": 6.7, "bond_A": 2.053, "bader_charge_e": 3.04}, "O": {"coordination": 3.3, "bond_A": 2.146, "bader_charge_e": -1.34}}, "mean_stress_in_the_plane_GPa": 0.1}, "r²SCAN": {"a_b_c_A": [5.202, 5.005, 5.293], "angles_deg": [89.9, 90.1, 90.0]}, "PBEsol": {"a_b_c_A": [5.171, 4.984, 5.271], "angles_deg": [89.9, 90.1, 90.0]}, "LDA": {"a_b_c_A": [5.125, 4.951, 5.233], "angles_deg": [89.9, 90.1, 90.0]}, "gap_eV": {"r²SCAN+rVV10": 3.95, "r²SCAN": 3.95, "PBEsol": 3.45, "LDA": 3.44, "HSE06": 5.07}, "last_filled_and_first_empty_levels'_shifts_from_the_polar_phase_eV": {"HSE06": [-0.08, -0.22]}}, "tetragonal (P4₂/nmc)": {"search": "PET-MAD relaxed 18 starts, of which 18 kept this phase, and r²SCAN+rVV10 refined 2.", "r²SCAN+rVV10": {"a_b_c_A": [5.185, 4.995, 5.24], "angles_deg": [90.2, 90.0, 90.0], "volume_per_cation_site_A3": 33.92, "by_element": {"La": {"coordination": 7.9, "bond_A": 2.408, "bader_charge_e": 2.15}, "Zr": {"coordination": 6.6, "bond_A": 2.147, "bader_charge_e": 2.69}, "Ta": {"coordination": 4.6, "bond_A": 1.939, "bader_charge_e": 2.99}, "O": {"coordination": 3.2, "bond_A": 2.143, "bader_charge_e": -1.34}}, "mean_stress_in_the_plane_GPa": -3.4, "rms_shift_from_the_pure_phase_A": 0.15, "share_of_Hf_and_Zr_with_eight_bonds_of_those_that_vacancies_allow": 1}, "r²SCAN": {"a_b_c_A": [5.202, 5.005, 5.272], "angles_deg": [90.5, 90.0, 90.0]}, "PBEsol": {"a_b_c_A": [5.171, 4.984, 5.211], "angles_deg": [90.2, 90.0, 90.0]}, "LDA": {"a_b_c_A": [5.125, 4.951, 5.141], "angles_deg": [90.1, 90.0, 90.0]}, "gap_eV": {"r²SCAN+rVV10": 4.27, "r²SCAN": 4.29, "PBEsol": 3.78, "LDA": 3.76, "HSE06": 5.41}, "last_filled_and_first_empty_levels'_shifts_from_the_polar_phase_eV": {"HSE06": [-0.12, 0.08]}}, "best-oriented polar": {"search": "PET-MAD relaxed 18 starts, of which 18 kept this phase, and r²SCAN+rVV10 refined 2.", "r²SCAN+rVV10": {"a_b_c_A": [5.185, 4.995, 5.312], "angles_deg": [90.0, 89.8, 90.0], "volume_per_cation_site_A3": 34.39, "by_element": {"La": {"coordination": 6.8, "bond_A": 2.37, "bader_charge_e": 2.15}, "Zr": {"coordination": 6.7, "bond_A": 2.145, "bader_charge_e": 2.69}, "Ta": {"coordination": 6.4, "bond_A": 2.042, "bader_charge_e": 3.03}, "O": {"coordination": 3.3, "bond_A": 2.141, "bader_charge_e": -1.34}}, "mean_stress_in_the_plane_GPa": -1.1}, "r²SCAN": {"a_b_c_A": [5.202, 5.005, 5.329], "angles_deg": [90.0, 89.8, 90.0]}, "PBEsol": {"a_b_c_A": [5.171, 4.984, 5.298], "angles_deg": [90.0, 89.7, 90.0]}, "LDA": {"a_b_c_A": [5.125, 4.951, 5.254], "angles_deg": [90.0, 89.7, 90.0]}, "gap_eV": {"r²SCAN+rVV10": 4.08, "r²SCAN": 4.1, "PBEsol": 3.58, "LDA": 3.56, "HSE06": 5.2}, "last_filled_and_first_empty_levels'_shifts_from_the_polar_phase_eV": {"HSE06": [-0.05, -0.06]}}, "non-polar orthorhombic (Pbcn)": {"not_found": "It wasn't found without stress, so it wasn't tried as a film."}}, "r²SCAN+rVV10_structure_of_the_polar_phase": {"cell_A": [[10.369, 0.0, 0.0], [0.0, 9.99, 0.0], [0.052, 0.112, 10.378]], "fractional_positions": {"La": "0.0064 0.0012 0.0059; 0.5075 0.5001 0.5033", "Zr": "0.0162 0.0084 0.5003; 0.9859 0.2454 0.2539; 0.9851 0.2419 0.7485; 0.0147 0.5099 0.9999; 0.0176 0.5085 0.4994; 0.9829 0.7390 0.2537; 0.9824 0.7381 0.7441; 0.2377 0.0110 0.2502; 0.2340 0.0119 0.7489; 0.2638 0.2406 0.9976; 0.2655 0.2364 0.4960; 0.2349 0.5094 0.7527; 0.2698 0.7414 0.9968; 0.2647 0.7461 0.5025; 0.5170 0.0097 0.0012; 0.5158 0.0085 0.4984; 0.4863 0.2394 0.2478; 0.4835 0.2369 0.7526; 0.5156 0.5082 0.9997; 0.4855 0.7421 0.2485; 0.7359 0.0115 0.2511; 0.7370 0.0096 0.7515; 0.7656 0.2471 0.0028; 0.7692 0.2389 0.5007; 0.7346 0.5127 0.2479; 0.7359 0.5095 0.7514; 0.7652 0.7391 0.9960; 0.7650 0.7410 0.4988", "Ta": "0.2335 0.5126 0.2473; 0.4849 0.7439 0.7508", "O": "0.1368 0.1575 0.1345; 0.1211 0.1458 0.3771; 0.1308 0.1463 0.6240; 0.1287 0.1572 0.8683; 0.0700 0.4228 0.1908; 0.1930 0.4153 0.4208; 0.0705 0.4117 0.6801; 0.1874 0.4168 0.9355; 0.1387 0.6465 0.1287; 0.1180 0.6447 0.3747; 0.1343 0.6436 0.6238; 0.1178 0.6457 0.8750; 0.0748 0.9080 0.2085; 0.1894 0.9148 0.4401; 0.0701 0.9082 0.6793; 0.1961 0.9048 0.9215; 0.3824 0.1125 0.1235; 0.3707 0.0906 0.3742; 0.3813 0.1054 0.6242; 0.3701 0.1026 0.8759; 0.3137 0.3536 0.1862; 0.4316 0.3142 0.4213; 0.3239 0.3491 0.6686; 0.4322 0.3394 0.9331; 0.3792 0.6006 0.1276; 0.3530 0.6143 0.3636; 0.3798 0.6210 0.6415; 0.3727 0.6079 0.8758; 0.3244 0.8469 0.1686; 0.4392 0.8333 0.4346; 0.3257 0.8437 0.6852; 0.4443 0.8364 0.9219; 0.6322 0.1465 0.1248; 0.6195 0.1436 0.3735; 0.6320 0.1431 0.6260; 0.6152 0.1478 0.8782; 0.5663 0.4113 0.1812; 0.6969 0.4024 0.4193; 0.5721 0.4080 0.7081; 0.6877 0.4196 0.9405; 0.6284 0.6477 0.1220; 0.6274 0.6562 0.3679; 0.6303 0.6581 0.6366; 0.6152 0.6518 0.8727; 0.5693 0.9127 0.1829; 0.6862 0.9146 0.4354; 0.5638 0.9065 0.6895; 0.6881 0.9162 0.9349; 0.8734 0.1204 0.1386; 0.8711 0.1049 0.3786; 0.8849 0.1035 0.6268; 0.8575 0.1197 0.8687; 0.8255 0.3526 0.1763; 0.9441 0.3357 0.4360; 0.8190 0.3426 0.6769; 0.9406 0.3388 0.9336; 0.8833 0.6116 0.1228; 0.8707 0.6020 0.3746; 0.8807 0.6040 0.6216; 0.8685 0.5945 0.8740; 0.8254 0.8496 0.1686; 0.9340 0.8373 0.4316; 0.8166 0.8430 0.6750; 0.9242 0.8241 0.9106"}}, "run_times": ["one phase's search with PET-MAD, and its r²SCAN+rVV10 relaxations in our DFT code, 10 runs (96 atoms): 84 to 600 s each on 8 vCPUs (AMD EPYC).", "tighter r²SCAN+rVV10 relaxations of the phases in our DFT code, 6 runs (96 atoms): 55 to 202 s each on 8 vCPUs (AMD EPYC 9755, Intel Xeon).", "one phase's r²SCAN+rVV10 relaxations in our DFT code as a clamped film, with starts and steps from PET-MAD, 5 runs (96 atoms): 117 to 577 s each on 8 vCPUs (AMD EPYC, AMD EPYC 9755, Intel Xeon).", "r²SCAN+rVV10 single points in our DFT code, with a search for lower electronic states and Bader charges (96 atoms): 1,589 s on 8 vCPUs (AMD EPYC 9755).", "the phases, bands and saddle relaxed again in r²SCAN, in our DFT code, with steps from PET-MAD (96 atoms): 2,273 s on 8 vCPUs (AMD EPYC 9755).", "tighter r²SCAN relaxations of the phases in our DFT code (96 atoms): 333 s on 8 vCPUs (Intel Xeon 6975P-C).", "r²SCAN single points in our DFT code, with a search for lower electronic states (96 atoms): 722 s on 8 vCPUs (AMD EPYC 9755).", "the phases, bands and saddle relaxed again in PBEsol, in our DFT code, with steps from PET-MAD (96 atoms): 1,045 s on 8 vCPUs (AMD EPYC 9755).", "tighter PBEsol relaxations of the phases in our DFT code (96 atoms): 228 s on 8 vCPUs (AMD EPYC 9755).", "PBEsol single points in our DFT code, with a search for lower electronic states (96 atoms): 176 s on 8 vCPUs (AMD EPYC 9755).", "the phases, bands and saddle relaxed again in LDA, in our DFT code, with steps from PET-MAD (96 atoms): 1,345 s on 8 vCPUs (AMD EPYC 9755).", "tighter LDA relaxations of the phases in our DFT code (96 atoms): 166 s on 8 vCPUs (AMD EPYC 9755).", "LDA single points in our DFT code, with a search for lower electronic states (96 atoms): 198 s on 8 vCPUs (AMD EPYC 9755).", "HSE06 single points in our DFT code, with a search for lower electronic states (96 atoms): 68 s on one H100."]}